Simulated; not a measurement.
{"formula": "Pb3Bi2S6", "space_group": "Cmcm", "property": "relaxed structure and ground state", "method": {"name": "r²SCAN", "program": "VASP 6.6.1", "in_general": "The crystal is relaxed with density functional theory in VASP, a plane-wave PAW code, using r²SCAN, a meta-GGA functional, with spin. DFT starts from a learned potential's guess (PET-MAD or PET-OMat) where that lies near the starting structure, and from the starting structure too where the guess goes far. A few collinear magnetic orders are tried wherever a moment survives, and the relaxation keeps the starting symmetry unless such an order lowers it. All this is at 0 K, for perfectly ordered crystals, without zero-point energy, spin–orbit coupling, a Hubbard U or long-range dispersion forces. VASP gives the energies, forces and stresses, and our own optimiser moves the atoms and the cell, with the stress corrected for the finite cutoff.", "caveats": ["Spin–orbit coupling, which is left out, may narrow or close this gap. In our tests on 266 insulators with bismuth, pooled over methods from PBE and r²SCAN to hybrids and G₀W₀, it took 0.45 eV off the gap in the median, and up to 1.7.", "The real crystal has Pb and Bi mixed almost equally on two sites. This is an ordered model of it, with Bi on the one that it seems to prefer."]}, "values": {"volume_Å3_per_atom": 26.29, "density_g_per_cm3": 7.07, "formation_energy_eV_per_atom": -0.549, "cohesive_energy_eV_per_atom": 3.33, "band_gap_eV": 0.98, "least_direct_gap_eV": 0.98, "magnetic_order": "none"}, "structure": {"cell": {"a": 4.111, "b": 13.511, "c": 20.828}, "sites": [["Pb", "4c", 0, 0.1865, 0.25], ["Bi", "8f", 0, 0.0847, 0.6328], ["Pb", "8f", 0, 0.3577, 0.5478], ["S", "4a", 0, 0, 0], ["S", "4c", 0, 0.8307, 0.25], ["S", "8f", 0, 0.2727, 0.1057], ["S", "8f", 0, 0.4529, 0.6637]], "relaxed_in": "r²SCAN", "starting_structure": "a guess, made by exchanging Pb and Bi on two sites of an entry of the Crystallography Open Database", "before_relaxation": {"space_group": "Cmcm", "cell": {"a": 4.09, "b": 13.58, "c": 20.51}, "sites": [["Pb", "4c", 0, 0.1632, 0.25], ["Bi", "8f", 0, 0.082, 0.6428], ["Pb", "8f", 0, 0.3622, 0.5441], ["S", "4a", 0, 0, 0], ["S", "4c", 0, 0.81, 0.25], ["S", "8f", 0, 0.275, 0.087], ["S", "8f", 0, 0.457, 0.673]]}}, "notes_on_the_results": {"notes": ["Relaxed Pb₃Bi₂S₆: space group Cmcm, 22 atoms in the primitive cell, 26.29 Å³ per atom, 7.07 g/cm³", "Neighbours: Pb1 has 8 S (2 at 2.83, 2 at 3.22 and 4 at 3.32 Å, the nearest two 93° apart). Bi has 6 S at 2.70 to 2.99 Å [BiS₆ octahedron, uneven bonds, angles 84 to 95°]. Pb2 has 6 S (5 at 2.74 to 2.99 and 1 at 3.40 Å). S1 has 4 Pb at 2.99 Å and 2 Bi at 2.99 Å. S2 has 2 Bi at 2.70 Å and 2 Pb at 2.83 Å. S3 has 2 Bi at 2.87 Å and 4 Pb (2 at 2.96, 1 at 3.22 and 1 at 3.40 Å). S4 has 3 Pb (1 at 2.74 and 2 at 3.32 Å) and 2 Bi at 2.79 Å.", "DFT ends in this structure both from the starting structure and from a learned potential's guess.", "Formation energy: −0.549 eV per atom, from fcc Pb (space group Fm-3m), rhombohedral Bi (space group R-3m) and orthorhombic S₈ (space group Fddd).", "Magnetism: no moments survive from a start with parallel spins.", "Band gap (r²SCAN): 0.98 eV, direct, at the zone-boundary point k = (0, 1, 0). Spin–orbit coupling, which is left out, may narrow or close this gap. In our tests on 266 insulators with bismuth, pooled over methods from PBE and r²SCAN to hybrids and G₀W₀, it took 0.45 eV off the gap in the median, and up to 1.7. Here k is in the reciprocal axes of the conventional cell."]}, "run_times": {"this_calculation": ["The learned potential PET-MAD, first guess at the structure, which DFT may not use (22 atoms): 9 s on 4 vCPUs (Intel Xeon).", "VASP, r²SCAN single point, 2 runs (22 atoms, 12 k-points, spin-polarised, light settings): 12 min each on 4 vCPUs (AMD EPYC).", "The learned potential PET-OMat, finite-difference Hessian to precondition DFT's relaxation, 6 runs (22 atoms): 8 to 15 s each on 4 vCPUs (AMD EPYC), summing to 75 s.", "VASP, r²SCAN relaxation, 6 runs (22 atoms): from 7.5 min (24 k-points, 3 steps) to 28 min (40 k-points, 6 steps) on 16 vCPUs, summing to 1.7 h.", "VASP, r²SCAN single point with band energies (22 atoms, 40 k-points, bands at 75 k-points): 18 min on 16 vCPUs (Intel Xeon).", "Together these used 35 vCPU-hours."]}}